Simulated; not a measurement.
{"title": "H₃PO₄ breaking the Si–O back bond of (*O)₂Si(OH)₂, on amorphous SiO₂ with 4.1 OH per nm² (after 1 H₂O), at site 1", "sort": "cleavage of a back bond", "process": "chemical etching, by neutral molecules or atoms in a vacuum, with no ions, light or solvent", "equation": "(*O)₂Si(OH)₂ + H₃PO₄(g) → (*O)Si(OH)₂(OPO(OH)₂) + *OH", "notation": "A star marks an atom that is bound to the rest of the solid, a dot a dangling bond, and (g) one molecule or atom in the gas.", "surface": "amorphous SiO₂ with 4.1 OH per nm². The surface had already been through (*O)₃Si(OH) + H₂O(g) → (*O)₂Si(OH)₂ + *OH. Each earlier step gave the lowest such product that a search found, whatever its barrier. The values are those of this slab's site 1 alone, and a glass's other sites can differ widely, even with the same formula.", "molecules": ["H₃PO₄, phosphoric acid"], "series": [{"series": "A molecule breaks one of a surface atom's bonds (the proton's relay: none; the surface: amorphous SiO₂ with 4.1 OH per nm²; the site: 1; the bond: to *O (a back bond); the atom's end groups: (OH)₂; the atom's bonds to the solid: 2; the earlier steps: 1 × H₂O)", "what_changes": "the etchant", "here": "H₃PO₄"}, {"series": "A molecule breaks one of a surface atom's bonds (the etchant: H₃PO₄; the proton's relay: none; the atom's end groups: (OH)₂; the atom's bonds to the solid: 2; the earlier steps: 1 × H₂O; the kind of bond: one to the solid)", "what_changes": "the surface and its site", "here": "amorphous SiO₂ with 4.1 OH per nm²; site 1; (*O)₂Si(OH)₂; bond to *O (a back bond)"}, {"series": "A molecule breaks one of a surface atom's bonds (the etchant: H₃PO₄; the proton's relay: none; the surface: amorphous SiO₂ with 4.1 OH per nm²; the site: 1; the atom's end groups at first: (OH); the kind of bond: one to the solid; the earlier steps' gas: H₂O)", "what_changes": "the number of earlier steps on that atom", "here": "1, (*O)₂Si(OH)₂, bond to *O (a back bond)"}], "method": {"slab": "The slab was cut from a glass that the learned potential PET-MAD-S 1.6 quenched from the melt, and that r²SCAN+rVV10 relaxed to zero stress. Its lower part is held, and the cut bonds there are capped with H or OH. That potential chose which silanols to condense, and annealed the top, and r²SCAN+rVV10 then chose among several forms. For this record DFT relaxed all but the 34 held atoms of the slab's 104 (Si₂₉H₁₄O₆₁), in a periodic cell of 12.05 by 12.04 Å at 91° (1.45 nm²) that is 27.5 Å high. The cell's sides and the held atoms' places were set beforehand, with our DFT code, another plane-wave PAW code.", "dft": "Plane-wave PAW DFT in VASP 6.6.1, with a cutoff of 500 eV, the Γ point alone, Gaussian smearing of 0.01 eV and a dipole correction. Each gas is one molecule in a box, at the same cutoff. The PAW datasets are VASP's H_GW, O_GW_new, P_h and Si, whose projectors are applied in real space on slabs. Structures were converged on r²SCAN+rVV10's own forces, to 0.03 eV/Å unless a doubt says otherwise, by our optimiser, in which a learned potential only chooses the next point. Each energy is then a single point from a fresh start, with its total moment held at a whole number. Where a closed shell on a slab had orbitals that polarise easily, or a narrow gap, a start with opposed moments was tried too, and a triplet if that won, if the gap was narrow or, in r²SCAN+rVV10, if one atom had filled and empty levels close together. A molecule with a small gap was tried at other total moments. Other methods began from r²SCAN+rVV10's moments, and on a slab kept an open shell's total. The lowest state is given, and that search can miss a lower one. The values in HSE06-D3(BJ), rev-vdW-DF2 and RPBE are such single points on r²SCAN+rVV10's structures, and not those methods' own minima or saddles. RPBE has no dispersion term, so can put a state that dispersion binds, as it does a large adsorbed molecule, far too high. Short launches in RPBE start each run, seed its spins, and print the charges of r²SCAN+rVV10's orbitals, which they then hold still. Their energies and forces, of which VASP can warn, aren't used. HSE06's exact exchange is on VASP's coarser grid (PRECFOCK = Fast), which by an estimate puts about 1% of such cases off by 0.02 to 0.05 eV, or over 10% of a small value.", "search": "Paths were searched with the potential PET-MAD (PET-MAD-S 1.6, learned from r²SCAN without spin), with D3(BJ) added. From 2 choices of reacting atoms it relaxed 227 poses with the bonds half made, tried to climb from 35 of them to saddles, and drove the bonds from 16 other starts, and found 26 paths, repeats included. 5 of the lowest paths were then tried in DFT. The record gives one that runs downhill from the gas if there is one, and otherwise the lowest, preferring those without side reactions. Each saddle has a negative curvature in DFT, and was followed down on both sides. A lower path, or another reaction altogether, may exist. Any barrier between the gas and the path's start wasn't searched for in DFT. Beside those counts, a second search from 40 new starts, with another learned potential, offered DFT two further paths. The lowest product was also sought by a second search, from new starts.", "clusters": "A value “on a cluster” is the slab's in HSE06-D3(BJ), plus the named method's less HSE06-D3(BJ)'s on H9O8PSi2, which is cut from each structure around the reacting atoms, with H on its 4 cut bonds. A gas is its own cluster. Those runs are PySCF's, all-electron and scalar-relativistic (X2C), with density fitting and no counterpoise correction. The functionals are in x2c-TZVPPall with added diffuse functions, and the VV10 and rVV10 terms are evaluated on densities that were converged without them. CCSD(T) is on restricted Hartree–Fock orbitals in x2c-TZVPPall, with a frozen core, and without the empty natural orbitals that MP2 and HSE06 hardly fill. MP2 adds those orbitals and the step to x2c-QZVPPall with diffuse functions, without extrapolating. Whatever the cluster leaves out, such as most of a molecule's binding by dispersion, stays the hybrid's. As a test of the cut, the change from r²SCAN+rVV10 to HSE06-D3(BJ) in the barrier differs by 0.03 eV between cluster and slab, or 3% of that value. In six steps of deposition, ωB97M-V's values on a cluster lay a mean 0.07 eV (6%) from its values on the whole slab in our DFT code, mostly binding more, and 0.19 eV (25%) for one adsorption.", "zero_point_terms": "They are harmonic, from the vibrations of 16 atoms at and around the reacting bonds, with all the others held. DFT's are from central differences of 0.03 Å, which soften the turning of an X–H, so that a free H₂'s or HF's reads up to about 200i cm⁻¹. "}, "known_errors": ["Where 17 saddles from the same search were set against experiments, mostly for small molecules on silicon and metals, r²SCAN+rVV10's energy from the gas was off by 0.38 eV on average (70% of their mean size), and too low in 16. Against seven measured activation energies of eliminations from silanes, halodisilanes and germanes in the gas, r²SCAN+rVV10 with zero-point terms was off by 0.18 eV on average (8%), and missed our mark on the changes between like reactions (0.28 eV off, or about 100% of their mean size). On those molecules ωB97M-V (7%) and CCSD(T) (5%) met our marks. The highest step of one atom's removal didn't predict the measured activation energies of eight whole etches of Si and SiO₂, and missed our mark. Three of those, all by halogens or their atoms, had a stage for which no path to a stable product was found, and the other five were off by 0.8 eV on average (about 80%). These checks, and any counts of repeated searches, are from calculations in our DFT code, another code. The quickest 26 of 28 steps that were searched afresh in both codes had the same sort of outcome, though in one a search found only a part of the path. Their r²SCAN+rVV10 barriers and other energies differed by a mean 0.018 eV (under 2%), and by at most 0.05 eV but for two reaction energies (0.13 and 0.28 eV), whose searches probably found different products. The other 2 weren't compared.", "In a random 44 steps with a whole barrier, a harder search from another seed moved that by a mean 0.04 eV (3%), and lowered no highest saddle by over 0.05 eV, but in two it found only a barrier 0.3 or 0.5 eV (5 or 48%) higher. Of eight with a partial or stray path, it lowered one by 1.05 eV (75% of those barriers' mean). Of 11 with no barrier, it gave a saddle in one. ", "Energies are electronic ones, extrapolated to no smearing, with no zero-point, thermal or entropy terms and no spin–orbit coupling. They hold for this slab and coverage, and the slab's size wasn't varied for this case.", "A surface that earlier steps prepared may not be in its lowest form. "], "doubts": ["This is one patch of 1.5 nm² of one glass, whose sites differ from each other and from other patches'. It has strained small rings, and hollows about 5 Å deep.", "Some of these results are doubtful; see the notes after them."], "reacting_bonds": {"mechanism_searched": "The reacting Si atom gains OPO(OH)₂, and the O atom from which it parts gains H.", "site_and_mechanism": "directly", "bonds_to_form": ["Si74–O106", "O63–H110"], "bonds_to_break": ["O107–H110", "Si74–O63"]}, "outcome": "One saddle was found on the path.", "values": [{"quantity": "barrier", "definition": "The energy of the saddle less that of the adsorbed complex. The path itself starts 1.03 eV above the latter, and no barrier between those two was calculated.", "eV": {"r²SCAN+rVV10": 1.16, "CCSD(T) on a cluster": 1.25, "HSE06-D3(BJ)": 1.21, "rev-vdW-DF2": 1.15, "RPBE": 1.48, "ωB97M-V on a cluster": 1.19}, "agreement": "The slab's 3 methods with dispersion span 0.06 eV, or 5% of r²SCAN+rVV10's value.", "zero_point_term_to_add_eV": {"r²SCAN+rVV10": -0.05}}, {"quantity": "saddle's energy from the gas", "definition": "The energy of the saddle less that of the reactants apart. It's negative where the saddle lies below the gas's level.", "eV": {"r²SCAN+rVV10": -0.35, "CCSD(T) on a cluster": -0.17, "HSE06-D3(BJ)": -0.27, "rev-vdW-DF2": -0.25, "RPBE": 1.11, "ωB97M-V on a cluster": -0.25}, "agreement": "The slab's 3 methods with dispersion agree on the sign, and span 0.10 eV, or 29% of r²SCAN+rVV10's value. RPBE, without dispersion, has the opposite sign to r²SCAN+rVV10.", "zero_point_term_to_add_eV": {"r²SCAN+rVV10": 0.02}}, {"quantity": "reverse barrier", "definition": "The energy of the saddle less that of the path's end.", "eV": {"r²SCAN+rVV10": 0.66, "CCSD(T) on a cluster": 0.75, "HSE06-D3(BJ)": 0.74, "rev-vdW-DF2": 0.67, "RPBE": 1.06, "ωB97M-V on a cluster": 0.68}, "agreement": "The slab's 3 methods with dispersion span 0.08 eV, or 12% of r²SCAN+rVV10's value.", "zero_point_term_to_add_eV": {"r²SCAN+rVV10": -0.02}}, {"quantity": "adsorption energy", "definition": "The energy of the adsorbed complex less that of the reactants apart. It's negative where the gas binds, before it reacts. Only places near the reacting sites were searched.", "eV": {"r²SCAN+rVV10": -1.51, "CCSD(T) on a cluster": -1.42, "HSE06-D3(BJ)": -1.48, "rev-vdW-DF2": -1.4, "RPBE": -0.37, "ωB97M-V on a cluster": -1.44}, "agreement": "The slab's 3 methods with dispersion agree on the sign, and span 0.11 eV, or 7% of r²SCAN+rVV10's value. RPBE, without dispersion, has the same sign as r²SCAN+rVV10.", "zero_point_term_to_add_eV": {"r²SCAN+rVV10": 0.07}}, {"quantity": "reaction energy", "definition": "The energy of the path's end less that of the reactants apart. It's negative where the step releases energy. The product is the minimum in which this path ends, and may not be the lowest.", "eV": {"r²SCAN+rVV10": -1.01, "CCSD(T) on a cluster": -0.92, "HSE06-D3(BJ)": -1.0, "rev-vdW-DF2": -0.92, "RPBE": 0.05, "ωB97M-V on a cluster": -0.93}, "agreement": "The slab's 3 methods with dispersion agree on the sign, and span 0.09 eV, or 9% of r²SCAN+rVV10's value. RPBE, without dispersion, has the opposite sign to r²SCAN+rVV10.", "zero_point_term_to_add_eV": {"r²SCAN+rVV10": 0.05}}, {"quantity": "reaction energy to the lowest product found", "definition": "The same equation's energy, to the lowest product of a separate search over sites and conformers, which a learned potential proposed and DFT relaxed. No path to that product was calculated. This case's series take this value. Its route or site: directly. In it Si74 is bonded to O63, O98, O102 and O106; O77 is bonded to H110 and Si69; O106 is bonded to P105 and Si74; O107 is bonded to P105; H110 is bonded to O77.", "eV": {"r²SCAN+rVV10": -1.17, "HSE06-D3(BJ)": -1.14, "rev-vdW-DF2": -1.14, "RPBE": -0.09}, "agreement": "The slab's 3 methods with dispersion agree on the sign, and span 0.03 eV, or 3% of r²SCAN+rVV10's value. RPBE, without dispersion, has the same sign as r²SCAN+rVV10."}], "rate_constants": {"about": "log₁₀ of rates in s⁻¹ over one saddle at one site, by harmonic transition-state theory. Each takes its method's energies, and r²SCAN+rVV10's quantum vibrations of the atoms that the zero-point terms cover, with those under 50 cm⁻¹ raised to that. The spread is that of the methods with dispersion. It isn't the whole error, since tunnelling, other paths, anharmonic motion and the other atoms' entropy are left out. None is given where a barrier is too low for the theory, or from a molecule that the method binds by under 3kT. They haven't been checked against measurements, and aren't rates of growth or etching.", "tables": [{"of": "From the gas over the saddle. It's for a free site and an ideal gas at 1 Torr, and holds while adsorbed molecules mostly desorb again. None is given where they would mostly fill the site.", "rates": [{"celsius": 250, "log10_per_second": {"r²SCAN+rVV10": null, "CCSD(T) on a cluster": 0.4, "HSE06-D3(BJ)": null, "rev-vdW-DF2": 1.1, "RPBE": -12.0, "ωB97M-V on a cluster": 1.1}}, {"celsius": 600, "log10_per_second": {"r²SCAN+rVV10": 0.8, "CCSD(T) on a cluster": -0.2, "HSE06-D3(BJ)": 0.4, "rev-vdW-DF2": 0.2, "RPBE": -7.6, "ωB97M-V on a cluster": 0.3}, "spread_in_decades": 1.0}]}, {"of": "From the adsorbed complex over the saddle. The molecule can desorb instead, so this doesn't rank gases by how readily they react.", "rates": [{"celsius": 25, "log10_per_second": {"r²SCAN+rVV10": -6.5, "CCSD(T) on a cluster": -8.1, "HSE06-D3(BJ)": -7.4, "rev-vdW-DF2": -6.5, "RPBE": -12.0, "ωB97M-V on a cluster": -7.0}, "spread_in_decades": 1.6}, {"celsius": 250, "log10_per_second": {"r²SCAN+rVV10": 1.6, "CCSD(T) on a cluster": 0.7, "HSE06-D3(BJ)": 1.1, "rev-vdW-DF2": 1.6, "RPBE": -1.5, "ωB97M-V on a cluster": 1.3}, "spread_in_decades": 0.9}, {"celsius": 600, "log10_per_second": {"r²SCAN+rVV10": 5.9, "CCSD(T) on a cluster": 5.4, "HSE06-D3(BJ)": 5.6, "rev-vdW-DF2": 5.9, "RPBE": 4.0, "ωB97M-V on a cluster": 5.7}, "spread_in_decades": 0.5}]}, {"of": "Backwards from the path's end over the saddle.", "rates": [{"celsius": 25, "log10_per_second": {"r²SCAN+rVV10": 1.2, "CCSD(T) on a cluster": -0.3, "HSE06-D3(BJ)": 0.0, "rev-vdW-DF2": 1.0, "RPBE": -5.6, "ωB97M-V on a cluster": 0.9}, "spread_in_decades": 1.5}, {"celsius": 250, "log10_per_second": {"r²SCAN+rVV10": 5.9, "CCSD(T) on a cluster": 5.0, "HSE06-D3(BJ)": 5.2, "rev-vdW-DF2": 5.8, "RPBE": 2.0, "ωB97M-V on a cluster": 5.7}, "spread_in_decades": 0.9}, {"celsius": 600, "log10_per_second": {"r²SCAN+rVV10": 8.4, "CCSD(T) on a cluster": 7.9, "HSE06-D3(BJ)": 7.9, "rev-vdW-DF2": 8.3, "RPBE": 6.0, "ωB97M-V on a cluster": 8.2}, "spread_in_decades": 0.5}]}]}, "states": {"about": "All of these are r²SCAN+rVV10's, unless a key names another method. An atom's number is its place in the cell, and a bonded neighbour is any atom within about 1.3 times the sum of the covalent radii, which at a saddle can be a mere contact. Energies count from the surface before the step, with any arriving gas far away. An imaginary wavenumber is from DFT's curvature along a direction that the optimiser's model gave, so its size is roughly a lower limit. Stiff vibrations are the harmonic ones above 1300 cm⁻¹, of the atoms around the reacting bonds alone. A slab's gap and edges are those of the whole thin slab at its k-points, surface states and underside included, so they aren't the material's own. Where a molecule has no bound empty level, its LUMO is a state of its box. The dipole is the whole cell's, and is positive where its positive end is on top. Bader's charges are from VASP's smooth valence density, in basins that critic2 found, and in tests lay up to 0.23 e from those of our DFT code (about 6% of Si's, and 10% of H's). ", "in_order": [{"state": "the surface before the step", "is": "a minimum", "lengths_Å": {"Si74–O63": 1.63}, "stiff_vibrations_per_cm": [3512, 3830], "bonded_neighbours_Å": {"O63": "Si48 1.61, Si74 1.63", "Si74": "O77 1.61, O63 1.63, O98 1.63, O102 1.63"}, "bader_charges_e": {"O63": -1.63, "Si74": 3.24}, "gap_eV": {"r²SCAN+rVV10": 6.3, "HSE06-D3(BJ)": 7.39}, "band_edges_from_the_vacuum_eV": {"r²SCAN+rVV10": {"highest_filled": -8.05, "lowest_empty": -1.76}, "HSE06-D3(BJ)": {"highest_filled": -9.03, "lowest_empty": -1.64}}, "dipole_e_Å": -0.33, "angles_deg": {"Si74–O63–Si48": 131}}, {"state": "the arriving gas", "is": "a molecule of PH₃O₄", "lengths_Å": {"O107–H110": 0.96}, "stiff_vibrations_per_cm": [1322, 3795, 3797, 3801], "bonded_neighbours_Å": {"O106": "P105 1.46", "O107": "H110 0.96, P105 1.58", "H110": "O107 0.96"}, "bader_charges_e": {"O106": -1.48, "O107": -1.4, "H110": 0.66}, "homo_lumo_gap_eV": {"r²SCAN+rVV10": 6.86, "HSE06-D3(BJ)": 7.53}}, {"state": "the adsorbed complex", "is": "a minimum off the path, the lowest that was found with the gas whole, which may lie at another site", "energy_eV": -1.51, "lengths_Å": {"O107–H110": 0.98, "O106–H99": 1.68, "H111–O102": 1.75}, "stiff_vibrations_per_cm": [3239, 3297, 3480, 3499, 3521], "bonded_neighbours_Å": {"H99": "O98 0.99", "O102": "H104 0.98, Si74 1.63", "O106": "P105 1.49", "O107": "H110 0.98, P105 1.59", "H110": "O107 0.98", "H111": "O108 0.99"}, "bader_charges_e": {"H99": 0.71, "O102": -1.5, "O106": -1.48, "O107": -1.47, "H110": 0.71, "H111": 0.71, "sum over the atoms from the gas": 0.0}, "gap_eV": {"r²SCAN+rVV10": 6.3, "HSE06-D3(BJ)": 7.48}, "dipole_e_Å": -0.64}, {"state": "the path's start", "is": "a minimum", "energy_eV": -0.48, "lengths_Å": {"Si74–O106": 1.8, "O63–H110": 1.88, "O107–H110": 0.98, "Si74–O63": 1.76}}, {"state": "the saddle", "is": "a saddle", "energy_eV": -0.35, "lengths_Å": {"Si74–O106": 1.68, "O63–H110": 1.39, "O107–H110": 1.08, "Si74–O63": 2.02}, "angles_deg": {"O63–Si74–O106": 85, "O107–H110–O63": 163, "Si74–O63–H110": 109}, "stiff_vibrations_per_cm": [1380, 2012, 3326, 3383, 3723, 3860], "bonded_neighbours_Å": {"O63": "Si48 1.61, Si74 2.02", "Si74": "O77 1.62, O98 1.67, O106 1.68, O102 1.70, O63 2.02", "O106": "P105 1.53, Si74 1.68", "O107": "H110 1.08, P105 1.53", "H110": "O107 1.08"}, "bader_charges_e": {"O63": -1.56, "Si74": 3.25, "O106": -1.57, "O107": -1.45, "H110": 0.68, "sum over the atoms from the gas": -0.06}, "gap_eV": {"r²SCAN+rVV10": 5.57, "HSE06-D3(BJ)": 6.73}, "dipole_e_Å": -0.55}, {"state": "the path's end", "is": "a minimum", "energy_eV": -1.01, "lengths_Å": {"Si74–O106": 1.63, "O63–H110": 1.02, "O107–H110": 1.48, "Si74–O63": 3.16}, "stiff_vibrations_per_cm": [2685, 3076, 3198, 3547, 3853], "bonded_neighbours_Å": {"O63": "H110 1.02, Si48 1.60", "Si74": "O98 1.61, O77 1.61, O106 1.63, O102 1.64", "O106": "P105 1.57, Si74 1.63", "O107": "P105 1.48", "H110": "O63 1.02"}, "bader_charges_e": {"O63": -1.52, "Si74": 3.24, "O106": -1.59, "O107": -1.47, "H110": 0.71, "sum over the atoms from the gas": -0.1}, "gap_eV": {"r²SCAN+rVV10": 6.21, "HSE06-D3(BJ)": 7.33}, "dipole_e_Å": -0.35}]}, "structures": {"about": "Positions in Å of the reacting groups and the atoms that hold them, with the vacuum along +z. The minima and saddles are r²SCAN+rVV10's. The slab is periodic in its plane, so two bonded atoms may be printed a cell apart.", "the path's start": "Si48 7.49 2.50 12.05; O63 6.73 3.05 13.36; Si74 6.63 2.39 14.99; O77 6.44 0.80 14.77; O98 6.47 2.76 16.61; O102 8.36 2.58 15.18; P105 4.39 4.31 14.93; O106 4.89 2.88 14.90; O107 4.76 4.98 13.56; O108 4.89 5.16 16.11; O109 2.85 4.36 15.09; H110 5.49 4.46 13.15; H111 5.88 5.17 16.19; H112 2.38 4.21 14.24", "the saddle": "Si48 7.47 2.49 12.05; O63 6.68 3.07 13.33; Si74 6.65 2.36 15.22; O77 6.28 0.91 14.59; O98 6.63 2.06 16.86; O102 8.28 2.80 15.23; P105 4.59 4.59 14.88; O106 5.28 3.32 15.39; O107 5.00 4.83 13.43; O108 4.88 5.76 15.84; O109 3.05 4.41 15.01; H110 5.77 4.11 13.22; H111 5.85 5.82 16.03; H112 2.60 4.24 14.15", "the path's end": "Si48 7.58 2.57 11.93; O63 6.98 3.34 13.19; Si74 6.20 1.97 15.93; O77 5.98 0.92 14.74; O98 6.21 1.34 17.41; O102 7.64 2.71 15.62; P105 4.34 4.22 15.11; O106 4.97 3.05 15.95; O107 4.67 4.14 13.67; O108 4.73 5.52 15.86; O109 2.79 4.11 15.35; H110 6.02 3.68 13.28; H111 5.72 5.64 15.90; H112 2.34 3.99 14.49"}, "notes_on_the_results": {"doubts": ["The path's start lies 1.03 eV above the adsorbed complex. No path up to it was converged, so a higher saddle may lie there."]}, "run_times": ["search for the lowest product with the learned potential PET-MAD and D3(BJ), 2 runs (104 to 112 atoms): 511 to 949 s each on 16 vCPUs (AMD EPYC, Intel Xeon).", "relaxations with the learned potential PET-MAD and D3(BJ) (104 atoms): 776 s on 8 vCPUs (AMD EPYC).", "search for the step's paths with the learned potential PET-MAD and D3(BJ) (112 atoms): 14,891 s on 16 vCPUs (AMD EPYC).", "starts for a second search with the learned potential PET-MAD and D3(BJ) (112 atoms): 704 s on 8 vCPUs (AMD EPYC).", "searches for saddles and their ends with a learned potential, and not DFT (112 atoms): 151 s on one shared H100.", "single points on a second search's paths with the learned potential PET-MAD and D3(BJ) (112 atoms): 163 s on 4 vCPUs (AMD EPYC).", "first guesses at the step's saddles with the learned potential PET-MAD and D3(BJ) (112 atoms): 524 s on 16 vCPUs (AMD EPYC).", "relaxations with a learned potential, and not DFT (112 atoms): 74 s on one shared H100.", "checks of the proposed structures with the learned potential PET-MAD and D3(BJ) (112 atoms): 41 s on 8 vCPUs (AMD EPYC).", "single points of a molecule or a capped cluster in HSE06-D3(BJ), ωB97M-V, r²SCAN+rVV10, in a triple-zeta basis, in PySCF, 2 runs (8 to 12 atoms): 47 to 60 s each on 8 vCPUs (AMD EPYC, Intel Xeon).", "CCSD(T) of a molecule or a capped cluster in a triple-zeta basis, with MP2 in a quadruple-zeta one, in PySCF, 2 runs (8 to 12 atoms): 45 to 140 s each on 8 vCPUs (AMD EPYC).", "single points of a molecule or a capped cluster in HSE06-D3(BJ), ωB97M-V, r²SCAN+rVV10, in a triple-zeta basis, in PySCF, 3 runs (20 atoms): 129 to 163 s each on 16 vCPUs (AMD EPYC).", "CCSD(T) of a molecule or a capped cluster in a triple-zeta basis, with MP2 in a quadruple-zeta one, in PySCF, 3 runs (20 atoms): 2,374 to 3,407 s each on 16 vCPUs (AMD EPYC)."]}